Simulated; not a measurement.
{"formula": "La2Au3Sn6", "space_group": "I4mm", "property": "Mössbauer parameters", "of": {"nucleus": "197Au"}, "method": {"name": "r²SCAN", "program": "dft", "known_error": "Those of linear gold(I) were 11 to 38% too small, and those of square-planar gold(III) up to 1.9 mm/s off, most of all where the measured one is near zero."}, "notes": ["Spin–orbit coupling is left out, which can move the gradients at and beside Au and Sn. In our tests it moved some heavy elements' by next to nothing, and Bi's in Bi₂Se₃ by over half.", "The line was fitted to shifts from −1.47 to +2.45 mm/s, so one outside that range may be further off."], "structure": {"cell": {"a": 4.586, "c": 27.178}, "sites": [["La", "2a", 0, 0, 0], ["La", "2a", 0, 0, 0.3076], ["Au", "2a", 0, 0, 0.5513], ["Au", "4b", 0, 0.5, 0.4001], ["Sn", "2a", 0, 0, 0.4547], ["Sn", "2a", 0, 0, 0.8386], ["Sn", "4b", 0, 0.5, 0.1086], ["Sn", "4b", 0, 0.5, 0.2148]], "relaxed_in": "r²SCAN", "starting_structure": "a calculated one, made by putting other elements into a structure from the Materials Project or the Crystallography Open Database and relaxing it with the learned potential PET-OMat"}, "values": {"sites": {"Au1": {"isomer_shift_mm_per_s": null, "quadrupole_splitting_mm_per_s": -0.6, "Vzz_1e21_V_per_m2": -5.7, "asymmetry": 0, "Vzz_axis": "along c (towards a neighbouring Sn)"}, "Au2": {"isomer_shift_mm_per_s": null, "quadrupole_splitting_mm_per_s": -1.07, "Vzz_1e21_V_per_m2": -10.1, "asymmetry": 0.03, "Vzz_axis": "along c"}}}, "ground_state": {"method": "r²SCAN", "program": "dft", "energy_above_hull_meV_per_atom": 40, "magnetic_order": "none"}, "notes_on_the_results": {"notes": ["The parameters are for atoms at rest. Velocities are for the γ ray of 77.3 keV. The splitting has the sign of eQVzz, for the ground level's tabulated quadrupole moment Q of +547 mb (Stone, IAEA, INDC(NDS)-0833, 2021). A site's number counts its element's sites in the structure's order.", "At Au1 the isomer shift comes out as +3.51 mm/s.", "At Au2 the isomer shift comes out as +2.41 mm/s.", "By Löwdin's projections in the DFT code, Au1's d orbitals hold 9.59 electrons, and dxy + dx²−y² − (dxz + dyz)/2 − dz² is 0.00, with z along the axis of Vzz; Au2's d orbitals hold 9.64 electrons, and dxy + dx²−y² − (dxz + dyz)/2 − dz² is +0.04, with z along the axis of Vzz. These counts move charge from anions to cations, so they compare only between sites with like neighbours, and to about 0.03 electron. A positive imbalance makes Vzz more positive, but uneven p orbitals, which aren't counted, often outweigh it.", "The isomer shift is against a source in Pt, from the density at the nucleus by a straight line that is fitted to the measured shifts of 12 sites. It misses those by nearly a fifth of their range, so the shift isn't given as a value.", "The remaining notes are on the crystal's structure and ground state.", "The crystal lies 40 meV per atom above another structure of this formula, one built by analogy with a form of La₂Zn₃Ge₆, in space group Cmcm."]}, "run_times": {"this_property": ["r²SCAN single point with electric field gradients (11 atoms, 675 k-points): 2.7 min on 4 vCPUs (Intel Xeon).", "r²SCAN single point with electric field gradients on a coarser k-mesh as a check (11 atoms, 324 k-points): 62 s on 4 vCPUs (Intel Xeon).", "r²SCAN single point (11 atoms, 324 k-points): 41 s on 4 vCPUs (AMD EPYC).", "Together these used 18 vCPU-minutes."]}}